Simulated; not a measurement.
{"material": "amorphous SiO₂/largely crystalline HfO₂ with an oxide layer of 75% Tb and 25% Mg", "family": "dipole layers between amorphous silica and largely crystalline hafnia", "design": {"dopant": "Tb", "codopant": "Mg", "share": 25}, "added_cations_1e14_per_cm2": {"Mg": 1.81, "Tb": 5.44}, "method": "Learned potentials made this structure. NEP89 quenched the two films, and PET-MAD relaxed them, and then, with every mass set to 25 u, melted the middle of the stack at 5000 K, held it at 3200 K for 4.5 ps, cooled it to 1400 K in 9 ps and then to 100 K, and relaxed it. r²SCAN in our DFT code at 500 eV (PAW, Γ point, dipole correction) then relaxed it for up to 12 steps, towards 0.12 eV/Å. Atoms tagged 0 stayed where the potentials put them, and those tagged 2 moved as one body. The undoped stacks' and crystalline oxides' values were calculated beforehand in our DFT code, with the same PAW files. A threshold shift is the vacuum step of a blank, which is the same stack with a layer of HfO₂, less this stack's. The learned potential is poor for open 4f shells, so it melted Y in place of Tb, and only the DFT relaxation tells the two apart. There Tb is trivalent, with its 4f electrons held in the core, so their levels are left out of the gap.", "check_against_measurements": "This method missed its check: for six elements, differences between mean shifts were 0.32 V off, where 0.25 was allowed and predicting no change gives 0.44. That supports a large change's direction, and not its size. The other quantities are unchecked. No measured shift was compared for Tb.", "limits": "There is no silicon channel, gate metal or fixed charge, and the layer was put at the interface by hand. The potentials have no explicit long-range electrostatics. PET-MAD's energies favour large dipoles more than r²SCAN's do, so it probably exaggerates differences between layers. The slab's free faces can set its gap. The melt's height is fixed by an assumed volume for each oxide, which the added thickness mostly repeats.", "note": "This is one small glass. Its step scatters from glass to glass by 0.6 to 1.2 V, depending on the layer, so only the mean of many is a prediction. A state's shares are as our DFT code divides it among the atoms, and another division would give other shares.", "caution": "Some of these results are doubtful; see the notes after them.", "zero_of_the_shifts": "The blank only adds HfO₂ to HfO₂, which should shift nothing, yet its vacuum step lies 0.26 ± 0.05 V from that of the stack with no layer, for an unknown cause. So the zero of these shifts is unsure by about that much, and those from the blank were mostly more negative than the measured ones.", "threshold_shift_of_all_cells_V": {"mean": -0.389, "standard_error": 0.071, "cells": 128, "mean_from_the_stack_with_no_layer": -0.124}, "r2SCAN": {"vacuum_step_hafnia_less_silica_eV": -0.753, "slab_gap_eV": 3.84, "highest_filled_state_shares": {"O": 0.95, "Si": 0.0, "Hf": 0.03, "Mg": 0.0, "Tb": 0.02}, "lowest_empty_state_shares": {"O": 0.4, "Si": 0.0, "Hf": 0.6, "Mg": 0.0, "Tb": 0.0}, "threshold_shift_V": -0.675, "largest_force_left_eV_per_angstrom": 0.115, "dopants": {"Mg": {"effective_coordination_number": 3.93, "oxygen_bond_angstrom": 2.014, "share_of_its_oxygens_on_Si": 0.44, "share_of_its_oxygens_on_Hf": 0.56}, "Tb": {"effective_coordination_number": 5.57, "oxygen_bond_angstrom": 2.315, "share_of_its_oxygens_on_Si": 0.5, "share_of_its_oxygens_on_Hf": 0.67}}, "Si_O_Si_bridges": 41, "oxygens_on_one_Si": 14, "O_O_bonds": 0}, "structure_from_the_learned_potentials": {"cell_angstrom": [10.5, 10.5, 29.0], "elements": "O Si Si Si O O O Si O O O Si Si O Si O Si Si Si O Si O O Si O O O Si Si O O O O O Si O O Si O O Si O O O O Si O O Si O O O O Si O Si O O O Si Si O O Si O O O O O O O O O O O O O O O Hf O O O Hf O O O Hf O O Hf O Hf O O O O Hf O O O Hf O O Hf O O Hf Hf Hf O O O Hf O Hf O O O O O Hf Hf Hf Hf O O O Hf Hf O O Hf O O O Hf Hf Hf O Hf O O O O O O O O Mg Tb Tb Tb O O O O Tb O Tb Mg O Tb", "tags": "0011110000011011100100011010011000111010011111001101010011111000110111101221211111121212122121112112222112212112212122121212211112221222112122211111111111111111111", "positions_angstrom": [[3.377, 3.662, 5.953], [4.443, 4.417, 6.937], [7.182, 6.625, 9.092], [4.135, 9.971, 12.728], [7.007, 7.453, 13.058], [3.083, 2.929, 13.887], [4.053, 10.207, 8.401], [3.452, 9.07, 7.398], [10.32, 10.194, 5.766], [0.429, 7.787, 7.05], [9.6, 4.135, 7.264], [1.258, 9.762, 13.571], [4.866, 0.036, 9.784], [0.727, 4.237, 5.309], [5.937, 1.018, 14.488], [4.777, 1.662, 9.764], [0.57, 7.447, 11.477], [1.226, 7.245, 8.398], [0.24, 4.218, 8.383], [6.395, 5.603, 15.225], [5.361, 7.169, 6.881], [0.87, 9.965, 8.221], [9.397, 2.346, 5.276], [8.455, 8.03, 12.788], [0.516, 1.248, 10.284], [4.699, 8.564, 6.494], [8.73, 2.071, 12.864], [9.644, 3.925, 5.677], [10.428, 0.563, 8.896], [0.837, 8.917, 12.216], [9.055, 10.397, 9.516], [4.219, 6.012, 6.814], [7.773, 5.666, 7.908], [6.551, 6.678, 5.889], [0.954, 2.8, 10.776], [4.993, 5.815, 12.45], [10.422, 3.685, 9.854], [0.819, 9.331, 6.721], [5.284, 0.568, 13.06], [2.749, 7.837, 8.236], [1.814, 3.294, 6.156], [8.081, 7.9, 9.566], [0.1, 0.404, 13.777], [1.354, 8.933, 14.954], [4.804, 3.938, 10.975], [3.391, 2.327, 15.322], [6.019, 4.172, 6.544], [0.948, 5.666, 8.494], [7.896, 9.415, 10.115], [6.441, 10.053, 9.788], [9.992, 1.498, 7.643], [9.204, 8.432, 14.156], [1.41, 1.772, 5.745], [4.057, 3.099, 9.815], [2.364, 9.515, 6.27], [7.235, 5.285, 6.399], [6.9, 5.724, 18.042], [2.521, 3.055, 10.362], [0.669, 7.755, 9.858], [7.742, 3.178, 13.447], [5.984, 4.95, 11.534], [4.112, 3.984, 8.461], [5.928, 7.349, 8.409], [10.37, 1.303, 6.062], [6.725, 5.718, 10.321], [0.841, 3.127, 12.312], [1.483, 3.366, 7.754], [8.288, 9.432, 11.738], [4.156, 9.877, 11.079], [8.65, 4.029, 14.528], [9.507, 7.112, 11.914], [8.346, 4.826, 5.282], [3.684, 5.448, 18.023], [3.406, 5.333, 21.907], [10.405, 0.082, 21.904], [8.68, 0.79, 20.11], [6.904, 7.861, 21.717], [5.095, 6.043, 20.122], [7.046, 0.029, 15.041], [2.785, 5.26, 16.14], [4.754, 7.486, 16.207], [1.618, 0.815, 20.092], [1.511, 8.732, 19.682], [10.406, 3.859, 23.293], [8.431, 3.45, 19.551], [8.654, 2.566, 23.664], [1.845, 6.981, 16.662], [1.655, 1.196, 22.186], [1.072, 4.71, 15.275], [5.154, 7.818, 23.672], [3.406, 3.858, 23.289], [6.674, 8.26, 18.538], [5.157, 1.195, 22.187], [9.423, 1.819, 16.208], [1.599, 5.084, 20.116], [5.309, 3.419, 19.576], [3.404, 2.607, 21.703], [10.437, 9.842, 19.831], [5.144, 0.291, 20.0], [1.659, 5.006, 23.723], [3.405, 0.08, 21.901], [8.655, 6.451, 22.204], [1.654, 2.565, 23.657], [8.961, 5.987, 19.978], [5.337, 6.928, 14.187], [8.656, 10.262, 23.72], [10.406, 5.335, 21.911], [5.159, 6.878, 18.168], [10.404, 9.115, 23.299], [1.559, 1.627, 18.018], [0.156, 3.034, 18.47], [5.155, 2.564, 23.659], [10.398, 2.611, 21.706], [8.71, 1.962, 18.172], [5.156, 5.005, 23.722], [8.437, 7.167, 18.329], [10.396, 7.862, 21.718], [8.653, 7.819, 23.679], [9.346, 8.31, 16.927], [6.904, 2.609, 21.704], [3.062, 0.164, 17.91], [8.655, 1.198, 22.189], [7.049, 9.937, 19.663], [5.158, 6.447, 22.2], [6.907, 3.858, 23.292], [2.965, 2.815, 18.723], [3.926, 8.361, 18.605], [7.136, 0.569, 18.069], [3.208, 9.782, 19.749], [3.405, 9.114, 23.296], [6.907, 5.334, 21.909], [1.656, 10.261, 23.718], [10.213, 4.306, 19.974], [5.154, 10.26, 23.718], [1.653, 7.819, 23.671], [8.657, 5.007, 23.724], [7.637, 4.629, 16.291], [3.562, 4.45, 19.759], [6.906, 9.113, 23.298], [3.518, 5.888, 14.443], [1.656, 6.448, 22.201], [6.906, 0.08, 21.904], [3.403, 7.858, 21.715], [8.803, 8.732, 19.667], [3.954, 3.463, 16.332], [10.37, 0.315, 18.082], [7.095, 2.994, 17.276], [2.657, 0.008, 13.188], [7.127, 4.14, 12.298], [6.843, 4.584, 19.835], [3.035, 8.79, 16.482], [10.486, 6.942, 15.553], [9.058, 10.149, 15.695], [1.943, 1.798, 15.963], [6.481, 2.543, 14.272], [4.589, 1.148, 15.5], [4.374, 8.642, 13.589], [2.888, 4.739, 12.682], [1.551, 6.291, 11.962], [0.153, 2.739, 14.532], [9.542, 0.536, 12.114], [9.209, 5.715, 16.931], [5.137, 2.018, 18.018]]}, "structure_after_r2SCAN": {"cell_angstrom": [10.5, 10.5, 29.0], "elements": "O Si Si Si O O O Si O O O Si Si O Si O Si Si Si O Si O O Si O O O Si Si O O O O O Si O O Si O O Si O O O O Si O O Si O O O O Si O Si O O O Si Si O O Si O O O O O O O O O O O O O O O Hf O O O Hf O O O Hf O O Hf O Hf O O O O Hf O O O Hf O O Hf O O Hf Hf Hf O O O Hf O Hf O O O O O Hf Hf Hf Hf O O O Hf Hf O O Hf O O O Hf Hf Hf O Hf O O O O O O O O Mg Tb Tb Tb O O O O Tb O Tb Mg O Tb", "tags": "0011110000011011100100011010011000111010011111001101010011111000110111101221211111121212122121112112222112212112212122121212211112221222112122211111111111111111111", "positions_angstrom": [[3.377, 3.662, 5.953], [4.443, 4.417, 6.937], [7.207, 6.652, 9.063], [4.209, 9.978, 12.635], [7.078, 7.507, 12.897], [3.362, 2.916, 13.6], [4.053, 10.207, 8.401], [3.452, 9.07, 7.398], [10.32, 10.194, 5.766], [0.429, 7.787, 7.05], [9.6, 4.135, 7.264], [1.347, 9.857, 13.413], [4.898, 0.013, 9.756], [0.727, 4.237, 5.309], [6.098, 0.975, 14.26], [4.808, 1.637, 9.76], [0.61, 7.528, 11.421], [1.226, 7.245, 8.398], [0.24, 4.218, 8.383], [6.551, 5.571, 14.97], [5.361, 7.169, 6.881], [0.87, 9.965, 8.221], [9.397, 2.346, 5.276], [8.534, 8.077, 12.704], [0.522, 1.252, 10.284], [4.699, 8.564, 6.494], [8.848, 2.116, 12.576], [9.644, 3.925, 5.677], [10.428, 0.563, 8.896], [0.845, 9.05, 12.06], [9.058, 10.42, 9.487], [4.219, 6.012, 6.814], [7.773, 5.666, 7.908], [6.551, 6.678, 5.889], [0.992, 2.808, 10.731], [5.038, 5.913, 12.264], [10.419, 3.67, 9.84], [0.819, 9.331, 6.721], [5.424, 0.534, 12.836], [2.749, 7.837, 8.236], [1.814, 3.294, 6.156], [8.114, 7.924, 9.504], [0.188, 0.477, 13.66], [1.499, 8.973, 14.742], [4.834, 3.932, 10.928], [3.597, 2.345, 15.053], [6.019, 4.172, 6.544], [0.948, 5.666, 8.494], [7.913, 9.426, 10.07], [6.47, 10.058, 9.719], [9.992, 1.498, 7.643], [9.304, 8.467, 14.053], [1.41, 1.772, 5.745], [4.09, 3.071, 9.794], [2.364, 9.515, 6.27], [7.235, 5.285, 6.399], [7.128, 5.773, 17.775], [2.545, 3.015, 10.275], [0.648, 7.791, 9.808], [7.88, 3.181, 13.251], [6.02, 4.96, 11.444], [4.112, 3.984, 8.461], [5.928, 7.349, 8.409], [10.37, 1.303, 6.062], [6.784, 5.715, 10.259], [0.964, 3.241, 12.237], [1.483, 3.366, 7.754], [8.335, 9.456, 11.675], [4.211, 9.756, 11.006], [8.803, 4.039, 14.305], [9.569, 7.138, 11.847], [8.346, 4.826, 5.282], [3.95, 5.491, 17.773], [3.667, 5.396, 21.587], [10.666, 0.145, 21.584], [8.938, 0.869, 19.802], [7.166, 7.923, 21.397], [5.359, 6.086, 19.837], [7.176, -0.043, 14.808], [2.97, 5.269, 15.975], [5.046, 7.526, 15.983], [1.863, 0.872, 19.778], [1.77, 8.797, 19.37], [10.667, 3.922, 22.973], [8.68, 3.562, 19.286], [8.915, 2.628, 23.344], [2.127, 7.049, 16.411], [1.917, 1.258, 21.867], [1.273, 4.746, 15.064], [5.416, 7.88, 23.352], [3.667, 3.92, 22.97], [6.923, 8.316, 18.258], [5.418, 1.257, 21.867], [9.572, 1.9, 15.993], [1.854, 5.187, 19.806], [5.533, 3.445, 19.316], [3.665, 2.669, 21.384], [10.688, 9.886, 19.521], [5.408, 0.373, 19.668], [1.92, 5.068, 23.404], [3.667, 0.142, 21.581], [8.917, 6.514, 21.884], [1.916, 2.628, 23.338], [9.246, 6.082, 19.694], [5.477, 6.942, 14.033], [8.917, 10.324, 23.401], [10.668, 5.398, 21.591], [5.398, 6.945, 17.923], [10.666, 9.177, 22.98], [1.792, 1.672, 17.741], [0.391, 3.084, 18.191], [5.417, 2.627, 23.339], [10.659, 2.673, 21.386], [8.931, 2.047, 17.938], [5.417, 5.067, 23.402], [8.674, 7.213, 18.078], [10.658, 7.924, 21.398], [8.914, 7.881, 23.359], [9.673, 8.347, 16.766], [7.165, 2.671, 21.384], [3.326, 0.241, 17.61], [8.916, 1.261, 21.87], [7.313, 9.991, 19.352], [5.419, 6.509, 21.88], [7.168, 3.92, 22.972], [3.168, 2.896, 18.434], [4.184, 8.444, 18.299], [7.474, 0.543, 17.717], [3.459, 9.842, 19.438], [3.667, 9.176, 22.976], [7.169, 5.396, 21.589], [1.918, 10.323, 23.398], [10.482, 4.388, 19.666], [5.416, 10.323, 23.399], [1.914, 7.881, 23.351], [8.919, 5.069, 23.405], [7.822, 4.668, 16.069], [3.808, 4.491, 19.499], [7.167, 9.175, 22.978], [3.686, 5.899, 14.294], [1.917, 6.51, 21.881], [7.168, 0.143, 21.584], [3.664, 7.921, 21.396], [9.039, 8.798, 19.419], [4.174, 3.466, 16.068], [10.607, 0.366, 17.774], [7.286, 3.041, 17.066], [2.742, 0.097, 13.01], [7.172, 4.163, 12.184], [7.05, 4.621, 19.545], [3.338, 8.887, 16.119], [10.735, 6.994, 15.325], [9.193, 10.196, 15.599], [2.138, 1.849, 15.688], [6.664, 2.489, 14.094], [4.746, 1.116, 15.258], [4.387, 8.725, 13.633], [2.963, 4.791, 12.545], [1.633, 6.437, 11.94], [0.292, 2.802, 14.376], [9.627, 0.51, 11.991], [9.419, 5.751, 16.671], [5.332, 2.031, 17.736]]}, "notes_on_the_results": {"known_limit": "Where our DFT code holds a lanthanide's 4f shell in the core, it uses pslibrary's PAW files with an added f projector. That projector was set by agreement with VASP, so a repeat in VASP isn't wholly independent. "}, "run_times": ["melt and quench of 2 cells with the learned potential PET-MAD, 64 runs (163 atoms): 2,876 to 5,284 s each on 4 vCPUs (AMD EPYC, Intel Xeon).", "r²SCAN relaxation in our DFT code, 128 runs (163 atoms): 132 to 1,214 s each on 16 vCPUs (AMD EPYC, Intel Xeon).", "HSE06 single point in our DFT code, 4 runs (163 atoms): 536 to 1,090 s each on 16 vCPUs (AMD EPYC, Intel Xeon)."]}